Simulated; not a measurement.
{"formula": "AgCuO2", "space_group": "I4_122", "property": "effective masses", "method": {"name": "r²SCAN without spin–orbit coupling or phonons, as the bare bands' conductivity masses, averaged over each edge's carriers at 300 K", "program": "The DFT code and BoltzTraP2 26.3.1", "known_error": "Our tests don't cover masses that fail their checks, or that are from a gap under 0.1 eV."}, "notes": ["The remaining notes are on the crystal's structure and ground state.", "r²SCAN binds monovalent Cu in oxides too weakly against divalent Cu and the metal, by about 0.1 eV for each Cu atom in our test against measurement. So it makes Cu₂O unstable against CuO and Cu, though the real one is stable.", "r²SCAN can choose the wrong magnetic order, or give one to a crystal that really has none."], "caution": "Some of these results are doubtful; see the notes after them.", "structure": {"cell": {"a": 4.366, "c": 10.516}, "sites": [["Ag", "4a", 0, 0, 0], ["Cu", "4b", 0, 0, 0.5], ["O", "8f", 0.2984, 0.25, 0.125]], "relaxed_in": "r²SCAN", "starting_structure": "a calculated one from the Alexandria database"}, "values": {"electron_mass_mₑ": null, "hole_mass_mₑ": null}, "ground_state": {"method": "r²SCAN", "program": "dft", "energy_above_hull_meV_per_atom": 70, "magnetic_order": "antiferromagnetic"}, "notes_on_the_results": {"notes": ["Carrier masses, by BoltzTraP2 on the DFT code's bands in r²SCAN without spin–orbit coupling, whose gap is 0.10 eV. They are averaged over the carriers in all of a band edge's valleys at 300 K, with one relaxation time, and over magnetic domains. The figures in these notes are only a guide, and aren't given as values.", "Electrons: 2.41 mₑ in the ab plane and 1.19 along c, with a harmonic mean of 1.79. Their density-of-states mass, with all bands and valleys, is 1.88 mₑ. At the edge's own wavevector, the next band of its spin lies 0.40 eV higher. Among the states within 0.1 eV of the edge, that vertical distance falls to about 0.22 eV.", "Holes: 1.73 mₑ in the ab plane and 2.04 along c, with a harmonic mean of 1.82. Their density-of-states mass, with all bands and valleys, is 5.60 mₑ. At the edge's own wavevector, the next band of its spin lies 0.30 eV lower. Among the states within 0.1 eV of the edge, that vertical distance falls to about 0.09 eV.", "The magnetic cell is twice as large as the crystal's primitive cell. That folds the bands, so the next band can be the same one, brought from another wavevector.", "With a gap under 0.1 eV the masses are unsure, since a slight error in the levels could close it, or change a light mass greatly.", "The remaining notes are on the crystal's structure and ground state.", "The crystal lies 70 meV per atom above another structure of this formula, in space group P6_3/mmc.", "Another structure of this formula, a measured one (COD 1509290) in space group C2/m, lies 42 meV per atom below the crystal.", "In its magnetic order, a distortion strains the crystal by up to 2.5% and shifts atoms by up to 0.04 Å, which is averaged out in the structure that is given.", "Without a U, the gap in r²SCAN of a compound with moments on an open d shell can be several times too narrow."]}, "run_times": {"this_property": ["r²SCAN single point with band energies, 6 runs (16 atoms, 512 k-points, spin-polarised): from 84 s (bands at 85 k-points) to 2.9 min (bands at 320 k-points) on 16 vCPUs (Intel Xeon), summing to 12 min.", "BoltzTraP2, band interpolation and Boltzmann transport (16 atoms, 10 bands, 591 irreducible k-points): 15 s on 4 vCPUs (AMD EPYC).", "Together these used 3.1 vCPU-hours."]}}